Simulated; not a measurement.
{"formula": "Ca2BiMnO6", "space_group": "P2_1/m", "property": "refractive index and optical absorption", "method": {"name": "r²SCAN+U by independent particles, moved to HSE06's gap, without excitons, local fields, phonons or spin–orbit coupling", "program": "dft", "known_error": "We have no test on magnets, and in our tests on 54 other crystals with direct gaps over 1.2 eV, it missed the refractive index measured below the gap by 3% on average."}, "notes": ["HSE06 can hold up moments and open a false gap in a compound that is really a metal, as many with one d electron or a mixed valence are.", "The onsets share the error of HSE06's gap. In our tests on 44 magnetic insulators of 3d metals, HSE06 missed the measured gap, mostly an edge of absorption, by 0.7 eV on average, and was usually too wide.", "The remaining notes are on the crystal's structure and ground state.", "In our tests on oxides, the gap in r²SCAN with a U missed measured ones by 0.5 eV on average, and was about as often too wide as too narrow.", "r²SCAN+U can choose the wrong magnetic order, or give one to a crystal that really has none."], "caution": "Some of these results are doubtful; see the notes after them.", "structure": {"cell": {"a": 5.609, "b": 7.827, "c": 5.704, "beta": 93.8}, "sites": [["Ca", "2e", 0.0136, 0.25, 0.5383], ["Ca", "2e", 0.5236, 0.25, 0.0679], ["Bi", "2a", 0, 0, 0], ["Mn", "2d", 0.5, 0, 0.5], ["O", "2e", 0.1203, 0.25, 0.9464], ["O", "2e", 0.4133, 0.25, 0.4583], ["O", "4f", 0.1843, 0.5566, 0.709], ["O", "4f", 0.3179, 0.5523, 0.2074]], "relaxed_in": "r²SCAN+U (U = 1.7 eV on Mn)", "starting_structure": "a calculated one from the Open Quantum Materials Database"}, "values": {"refractive_index_at_long_wavelengths": 2.3, "electronic_permittivity": 5.3, "refractive_index_at_589_nm": 2.68, "refractive_index_at_589_nm_by_polarisation": {"at 25° from a": 2.39, "along b": 2.6, "at 21° from c": 3.04}, "birefringence_at_long_wavelengths": 0.175, "birefringence_at_589_nm": 0.646, "abbe_number": null, "onset_of_direct_absorption_at_1_per_μm_eV": 1.99, "onset_above_band_gap_eV": 0.39, "onset_of_direct_absorption_at_10_per_μm_eV": 2.7, "direct_absorption_at_589_nm_per_μm": 4.3, "efficiency_of_an_ideal_solar_cell_0.5_μm_thick_by_direct_absorption_percent": 17.8}, "ground_state": {"method": "r²SCAN+U", "program": "dft", "energy_above_hull_meV_per_atom": 87, "magnetic_order": "antiferromagnetic"}, "notes_on_the_results": {"notes": ["Every transition is moved up by 0.98 eV, which makes the least direct gap 1.83 eV, as in HSE06. The band gap in HSE06 is 1.60 eV, and without phonons nothing is absorbed between the two.", "The transition across r²SCAN+U's least direct gap is forbidden or nearly so: its Kane energy 2|p|²/m is under 0.01 eV. No transition at that point up to 3.0 eV higher has a mean Kane energy of 1 eV.", "Some polarisation reaches 1 per μm at 1.97 eV, and at 2.69 eV all of them do, a spread of 0.73 eV. The first polarisation lies at 20° from c and the last at 29° from a, 85° apart.", "Up to 9 eV, the mean ε₂, smoothed by 0.1 eV, has peaks of 3.7 at 2.8 eV, 4.0 at 4.0 eV, 3.3 at 6.0 eV and 4.2 at 8.8 eV.", "Light of 589 nm lies above the direct gap, so the index there is the real part of a complex one, which we haven't tested and which can change fast with the wavelength. The mean index rises by 0.0623 from 656 to 486 nm, for an Abbe number of 26.9, which doesn't count, since the crystal absorbs at or near those wavelengths.", "The mean indices, the absorption, its onsets and the efficiency are from n and k averaged over the three principal polarisations, whose permittivities are the eigenvalues of the complex tensor. The electronic permittivity is the mean of those eigenvalues in the static limit, and so needn't be the mean index squared. At 589 nm the three polarisations have indices of 2.40, 2.60 and 3.04, and coefficients 4πk/λ of 0.11, 0.20 and 13 per μm. The onsets that are given for single polarisations are for linear ones, which needn't be these. Where the polarisations differ much, a real film or powder can be far from their mean, depending on its grains' size and orientation.", "Sunlight (AM1.5G) offers 25.4 mA/cm² above the band gap of 1.60 eV, of which a film 500 nm thick on a mirror, with no reflection at its front, absorbs 14.9 by direct transitions. With only the radiative loss of a perfect absorber with that gap, a film's efficiency would be 17.8%. That is as uncertain as the absorption near the edge.", "The shift exceeds the gap that it corrects, so the strength of the absorption near the edge is uncertain. Where that absorption is strong, the index is uncertain too, even at long wavelengths. In a magnet one shift for all transitions is crude, and those within an ion's own shell, which colour many such crystals, are missing. If p, d or f levels of Bi form a band edge, spin–orbit coupling mixes them, which can brighten a weak or forbidden transition, though not one that parity forbids, and can shrink the spread between polarisations.", "The remaining notes are on the crystal's structure and ground state.", "Another structure of this formula, one from OQMD in space group Cmc2_1, lies 42 meV per atom below the crystal.", "The ground state's band edges weren't searched for again with spin–orbit coupling, so its gap with that may be too wide."]}, "run_times": {"this_property": ["HSE06 single point with band energies (40 atoms, 16 k-points, bands at 4 k-points, spin-polarised): 71 s on 32 vCPUs (AMD EPYC).", "r²SCAN+U single point with independent-particle optics (40 atoms, 84 k-points, 343 bands, k·p interpolation between the k-points, spin-polarised): 4.0 min on 16 vCPUs (AMD EPYC).", "r²SCAN+U single point with independent-particle optics (40 atoms, 84 k-points, 1 k-point for the optics, 110 empty bands, spin-polarised): 75 s on 16 vCPUs (AMD EPYC).", "Together these used 2.0 vCPU-hours."]}}